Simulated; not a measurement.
{"formula": "PtAu2", "space_group": "R-3m", "property": "orbital make-up of the electronic states", "method": {"name": "r²SCAN, with Löwdin's projections of the states", "program": "our DFT code", "known_error": "In our tests on 61 crystals, our DFT code and VASP agreed within 0.05 eV on a centre and 1 point on a share nine times in ten, but another choice of orbitals often changes a share by 10 to 60% of itself, and typically moves a centre by 0.1 eV, or by 0.3 for an early metal's d and 0.7 for a metal's p."}, "notes": ["Our DFT code projects the states on free atoms' orbitals, made orthogonal by Löwdin's method, and our own script averages over energy, so counts and shares are approximate.", "A shell's centre is the mean energy of the middle 80% of its filled states, over all its element's atoms, and its marks are the means around their 10% and 90% points. Its count includes its share of the bonds, so a formally empty shell has one too.", "Energies are from the Fermi level, and states are counted down to −12 eV. A shell may have gaps between its marks, so its centre is a mean and needn't be a level. Weight in a distant band can pull a mark far out, and the centre too.", "Densities of states are of both spins, and are converged to about 5%, except beside narrow peaks and in dips. Those at the Fermi level are averaged over about 0.1 eV, so beside a steep edge they take in its tail.", "The rest of the states lies in shells that aren't named, such as most elements' outer s, or in no orbital, as between the atoms. Most metals' empty p shells aren't projected on, so their neighbours' counts and shares take in part of that weight.", "These states are calculated without spin–orbit coupling, which would split Au 5d and Pt 5d."], "caution": "The crystal's structure or ground state is in some doubt; see the notes after the results.", "values": {"filled_shells": {"Pt 5d": {"electrons_per_atom": 9.1, "centre_eV": -2.74, "lower_mark_eV": -5.5, "upper_mark_eV": -0.8}, "Au 5d": {"electrons_per_atom": 9.7, "centre_eV": -4.26, "lower_mark_eV": -6.4, "upper_mark_eV": -1.8}}, "states_at_the_fermi_level_per_eV_per_atom": 0.4, "mean_states_per_eV_per_atom_in_ranges_from_the_fermi_level": {"−1.5 to 0 eV": 0.97, "−0.3 to 0 eV": 0.42, "0 to 0.3 eV": 0.39, "0 to 1.5 eV": 0.32}, "shares_at_the_fermi_level_percent": {"Pt 5d": 58, "Au 5d": 14, "the rest": 29}, "states_at_the_fermi_level_per_eV_per_atom_of_its_element": {"Pt 5d": 0.69, "Au 5d": 0.084}}, "structure": {"cell": {"a": 2.845, "c": 42.852}, "sites": [["Pt", "3a", 0, 0, 0], ["Pt", "3b", 0, 0, 0.5], ["Au", "6c", 0, 0, 0.1119], ["Au", "6c", 0, 0, 0.2782]], "relaxed_in": "r²SCAN", "starting_structure": "a calculated one from the Alexandria database"}, "ground_state": {"method": "r²SCAN", "program": "our DFT code", "energy_above_hull_meV_per_atom": 19, "magnetic_order": "none"}, "notes_on_the_results": {"notes": ["Within 1.5 eV of the Fermi level the density of states, per eV and atom and averaged over about 0.1 eV, is highest (1.75) at −0.80 eV. Within 1.5 eV of the Fermi level it is lowest (0.28) at +1.35 eV.", "The remaining notes are on the crystal's structure and ground state.", "Another structure of this formula, one from Alexandria in space group P-3m1, lies 6 meV per atom below the crystal."]}, "run_times": {"this_property": ["Our DFT code, r²SCAN single point with density of states (6 atoms, 14×14×14 k-mesh, 27×27×27 k-mesh for the density of states): 82 s on 16 vCPUs (Intel Xeon)."]}}